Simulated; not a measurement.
{"formula": "LiH", "space_group": "Fm-3m", "property": "the elastic constants, and the bulk, shear and Young's moduli", "method": {"name": "small strains, starting from the crystal as relaxed in PBE", "program": "our DFT code", "run_in": "PBE", "as_run": ["Our DFT code strained the relaxed crystal, in PBE."], "in_general": "The cell is strained slightly along each independent direction, its atoms are relaxed, and the elastic constants are read from the stresses, in the ground state's own method and magnetic order. The moduli are Hill's means for a dense polycrystal at 0 K. They say how a perfect crystal gives at first, and nothing of when it yields or breaks. Our DFT code, VASP or ABINIT gives the forces and stresses, and our own scripts fit the constants to them. Outside our DFT code they also relax the atoms, and they correct VASP's stress for its cutoff."}, "notes": ["Our DFT code strained the relaxed crystal, in PBE."], "values": {"bulk_modulus_in_GPa": 36, "shear_modulus_in_GPa": 43, "Young's_modulus_in_GPa": 92}, "structure": {"cell": {"a": 4.007}, "sites": [["Li", "4a", 0, 0, 0], ["H", "4b", 0.5, 0.5, 0.5]], "relaxed_in": "PBE", "starting_structure": "a measured one, of the deuterated compound, from the Crystallography Open Database"}, "notes_on_the_results": {"notes": ["Elastic constants in GPa (atoms relaxed under strains of about 1%): C₁₁ = 82.9, C₁₂ = 12.9, C₄₄ = 48.6.", "A polycrystal, by Hill's mean: bulk modulus 36.3 GPa, shear modulus 42.6 GPa, Young's modulus 91.9 GPa, Poisson's ratio 0.08."]}, "run_times": {"this_calculation": ["Our DFT code, PBE relaxation in a fixed cell for the elastic constants, 2 runs (2 atoms, 10×10×10 k-mesh, 1 step): 1 s each on 4 vCPUs (Intel Xeon)."]}}